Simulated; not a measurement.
{"reaction": "Bi(NEtMe)3 → Bi(NEtMe)2 + NEtMe", "what": "Loss of NEtMe from tris(ethylmethylamido)bismuth as a radical, in the gas", "ligands": {"NEtMe": "ethylmethylamido"}, "about": "Each species is calculated as one uncharged molecule in vacuum, in its lowest form found, whatever its form in a real solid, liquid or vapour. Molecules are chosen to fill series, and some have never been made.", "series": ["Loss of NEtMe from M(NEtMe)3 as a radical, in the gas", "Loss of X from BiX3 as a radical, in the gas", "Loss of NEtMe from Bi(NEtMe)Z2 as a radical, in the gas"], "method": {"program": "The DFT code, in Gaussian basis sets, with all electrons and scalar relativity (X2C).", "structures": "Shapes, conformers and spins were searched with the learned potential OrbMol-v2. The lowest few of each spin were then relaxed in PBE0-D3(BJ), which also gave the harmonic vibrations. That used x2c-TZVPPall on C and H, and the energies' basis on other atoms.", "energies": "Single points on those structures, each with a search for lower electronic states, in x2c-TZVPPall (quadruple zeta from K on) with added diffuse functions, and with no counterpoise correction. Open shells are unrestricted, and so is a singlet where that lowers it. Each species has the spin that is lowest in ωB97M-V, which is the main method. ωB97M(2) is a double hybrid.", "CCSD(T)": "On restricted Hartree–Fock orbitals, in x2c-TZVPPall, plus MP2's change on going to x2c-QZVPPall with added diffuse functions. Hf to Hg instead have cc-pwCVTZ-PP and cc-pwCVQZ-PP, with core potentials. The valence is correlated, with any shells just under it, and the rest is frozen. It isn't extrapolated to a complete basis.", "thermal_terms": "An ideal gas at 1 bar, of rigid rotors with PBE0-D3(BJ)'s unscaled harmonic vibrations. The entropy of modes under about 100 cm⁻¹ is damped by Grimme's formula. Only one conformer counts, so entropies and free energies of floppy molecules are rough. All the methods share these terms, and the spin–orbit shift.", "charges_and_bond_orders": "Intrinsic charges and spin populations come from the DFT code's own form of intrinsic atomic orbitals, and bond orders are Wiberg–Mayer indices in similar orbitals.", "spin_orbit_coupling": "Its shift is that of self-consistent two-component PBE0, in a triple-zeta basis with spin–orbit core potentials on heavy atoms. A light degenerate radical has its first-order lowering instead, and a free F, Cl or Br atom has its hydride's shift plus that lowering (an atom's from the DFT code's built-in PBE atom)."}, "check_against_measurements": "This reaction counts as unchecked, as the check had too few cases like it. On 36 measured main-group bond enthalpies (nearly all to H, halogens or alkyls, and none of them to Ga or In), ωB97M-V is off by a mean of 10 kJ/mol (3.1%), and passes the marks that were set beforehand.", "check_of_the_search": "Of 139 random reactions that were searched again, with 2.5 times the effort and other random starts, 0 of 263 species and 2 of 32 saddles came out over 4 kJ/mol lower. The largest fall in a barrier was 41 kJ/mol (13%). The reaction enthalpies moved by a mean of 0.1 kJ/mol (0.04%). That leaves out 1 whose repeat hadn't ended.", "products_less_reactants": {"enthalpy_at_298_K_kJ_per_mol": {"ωB97M-V": 186.6, "PBE0-D3(BJ)": 179.1, "r²SCAN-D4": 167.6, "ωB97M(2)": 197.6, "CCSD(T)": 198.1}, "agreement": "The 5 values agree on its sign. They span 31 kJ/mol, or 16% of ωB97M-V's.", "its_parts_kJ_per_mol": {"ωB97M-V electronic energy": 209.3, "spin–orbit shift": -12.0, "PBE0-D3(BJ) zero-point energy": -12.5, "heating to 298 K": 1.8}, "PBE0-D3(BJ)_entropy_at_298_K_J_per_mol_K": 208, "ωB97M-V_Gibbs_energy_at_1_bar_kJ_per_mol": {"298 K": 125, "500 K": 82, "700 K": 40}, "D3(BJ)_dispersion's_part_of_PBE0's_value_kJ_per_mol": 26.4}, "the_broken_bond_in_PBE0-D3(BJ)": {"ligand": "NEtMe", "distances_Å": {"Bi–N": 2.137}, "bond_order": 0.81, "relaxed_force_constant_N_per_m": 207, "ligand's_intrinsic_charge_e": -0.37, "ligand's_Bader_charge_e": -0.5, "electronic_energy_to_part_the_unrelaxed_fragments_kJ_per_mol": 212, "their_relaxation_afterwards_kJ_per_mol": {"the rest": -3, "the ligand": -8}}, "ceilings_on_the_rate": {"method": "A rough ceiling, as no path was searched: the equilibrium constant, times the rate at which the two products would rejoin if every collision of hard spheres 5 Å across did so, and at most kT/h. A barrier to rejoining, a change of spin or the need to line up makes the real rate lower, perhaps by powers of ten. It's the forward rate alone, in the high-pressure limit, so a small molecule at a reactor's pressure can be far slower, and a surface far faster. The rates aren't checked against measurements, and an error of 10 kJ/mol changes one 8-fold at 300 °C. The methods share their entropies, whose error can be tenfold too, and isn't in the spread.", "200 °C": {"log10_of_the_rate_per_s": {"ωB97M-V": 0.1, "PBE0-D3(BJ)": 0.9, "r²SCAN-D4": 2.2, "ωB97M(2)": -1.1, "CCSD(T)": -1.2}, "spread_across_methods_in_powers_of_ten": 3.4, "in_ωB97M-V": {"set_by": "the products' parting", "ΔH_kJ_per_mol": 185, "log10_of_the_prefactor_of_exp(−ΔH/RT)_per_s": 20.5}}, "300 °C": {"log10_of_the_rate_per_s": {"ωB97M-V": 3.7, "PBE0-D3(BJ)": 4.3, "r²SCAN-D4": 5.4, "ωB97M(2)": 2.7, "CCSD(T)": 2.6}, "spread_across_methods_in_powers_of_ten": 2.8, "in_ωB97M-V": {"set_by": "the products' parting", "ΔH_kJ_per_mol": 184, "log10_of_the_prefactor_of_exp(−ΔH/RT)_per_s": 20.4}}, "400 °C": {"log10_of_the_rate_per_s": {"ωB97M-V": 6.2, "PBE0-D3(BJ)": 6.7, "r²SCAN-D4": 7.6, "ωB97M(2)": 5.3, "CCSD(T)": 5.3}, "spread_across_methods_in_powers_of_ten": 2.4, "in_ωB97M-V": {"set_by": "the products' parting", "ΔH_kJ_per_mol": 183, "log10_of_the_prefactor_of_exp(−ΔH/RT)_per_s": 20.3}}}, "species": [{"species": "Bi(NEtMe)3", "name": "tris(ethylmethylamido)bismuth", "formula": "C9H24BiN3", "spin": "singlet", "starts_relaxed": {"by the learned potential": 56, "by DFT, until clearly higher": 2}, "in_PBE0-D3(BJ)": {"bonds_to_the_centre": [{"ligand": "NEtMe", "count": 3, "distances_Å": {"Bi–N": 2.135}, "bond_order": 0.82, "relaxed_force_constant_N_per_m": 205, "ligand's_intrinsic_charge_e": -0.36}], "angles_degrees": {"N–Bi–N": [90, 106]}, "centre's_charge_e": {"intrinsic": 1.09, "Bader": 1.46}, "dipole_moment_D": 1.1, "highest_filled_level_eV": -5.55, "orbital_gap_eV": 5.03, "zero_point_energy_kJ_per_mol": 865.5, "entropy_at_298_K_J_per_mol_K": 600, "strongest_harmonic_infrared_bands_[cm⁻¹,km/mol]": [[1010, 196], [2933, 217], [2944, 218], [2979, 195], [3127, 86]], "atoms_Å": "Bi 0.000 0.000 0.000; C 0.089 -1.938 -3.184; C 0.191 -0.426 -3.009; N 0.987 0.027 -1.893; C 2.397 -0.249 -2.010; H 1.071 -2.392 -3.325; H -0.369 -2.401 -2.306; H -0.520 -2.188 -4.056; H -0.821 -0.014 -2.905; H 0.598 0.014 -3.930; H 2.923 0.144 -1.139; H 2.643 -1.316 -2.092; H 2.802 0.251 -2.901; C 2.499 -2.849 2.219; C 2.031 -2.175 0.937; N 0.638 -1.791 0.976; C -0.275 -2.901 0.869; H 3.562 -3.091 2.155; H 1.961 -3.778 2.410; H 2.347 -2.188 3.074; H 2.628 -1.274 0.775; H 2.229 -2.846 0.084; H -1.309 -2.547 0.805; H -0.224 -3.552 1.750; H -0.086 -3.535 -0.014; C 3.108 1.144 2.853; C 1.687 1.053 2.318; N 1.634 1.067 0.869; C 1.875 2.372 0.295; H 3.711 0.317 2.474; H 3.592 2.078 2.561; H 3.108 1.100 3.944; H 1.089 1.875 2.749; H 1.242 0.118 2.670; H 1.714 2.342 -0.784; H 2.912 2.686 0.457; H 1.228 3.158 0.719"}}, {"species": "Bi(NEtMe)2", "name": "bis(ethylmethylamido)bismuth", "formula": "C6H16BiN2", "spin": "doublet", "⟨S²⟩_in_ωB97M-V": 0.754, "starts_relaxed": {"by the learned potential": 48, "by DFT, until clearly higher": 3}, "in_PBE0-D3(BJ)": {"bonds_to_the_centre": [{"ligand": "NEtMe", "count": 2, "distances_Å": {"Bi–N": 2.127}, "bond_order": 0.91, "relaxed_force_constant_N_per_m": 214, "ligand's_intrinsic_charge_e": -0.33}], "angles_degrees": {"N–Bi–N": [91]}, "centre's_charge_e": {"intrinsic": 0.65, "Bader": 0.93}, "centre's_intrinsic_spin_population": 0.84, "dipole_moment_D": 0.65, "highest_filled_level_eV": -4.7, "orbital_gap_eV": 2.58, "zero_point_energy_kJ_per_mol": 575.4, "entropy_at_298_K_J_per_mol_K": 494, "strongest_harmonic_infrared_bands_[cm⁻¹,km/mol]": [[891, 77], [1013, 115], [2938, 244], [2953, 249], [3125, 115]], "atoms_Å": "Bi 0.000 0.000 0.000; C 4.314 0.531 -0.448; C 3.083 -0.309 -0.141; N 2.021 0.447 0.489; C 2.281 0.799 1.862; H 4.763 0.940 0.459; H 4.055 1.364 -1.103; H 5.072 -0.077 -0.946; H 3.379 -1.164 0.492; H 2.697 -0.726 -1.074; H 2.530 -0.072 2.490; H 3.115 1.505 1.943; H 1.411 1.293 2.302; C 2.085 1.034 -3.696; C 1.105 1.335 -2.572; N 0.430 0.154 -2.077; C -0.564 -0.378 -2.975; H 1.586 0.613 -4.570; H 2.843 0.323 -3.364; H 2.589 1.950 -4.015; H 0.374 2.083 -2.922; H 1.650 1.790 -1.741; H -1.313 0.370 -3.281; H -0.106 -0.770 -3.890; H -1.094 -1.213 -2.509"}}, {"species": "NEtMe", "name": "ethylmethylaminyl radical", "formula": "C3H8N", "smiles": "CC[N]C", "spin": "doublet", "⟨S²⟩_in_ωB97M-V": 0.754}], "run_times": ["search over shapes, conformers and spins, with the learned potential OrbMol-v2, 3 runs (12 to 37 atoms): 22 to 366 s each on 4 vCPUs (AMD EPYC, Intel Xeon).", "PBE0-D3(BJ) relaxations and vibrations, in the DFT code, 2 runs (25 to 37 atoms): 609 to 635 s each on 16 vCPUs (AMD EPYC).", "single points in four functionals, with PBE0's charges and bond orders, in the DFT code, 2 runs (25 to 37 atoms): 91 to 217 s each on 16 vCPUs (AMD EPYC).", "PBE0-D3(BJ) relaxations and vibrations, in the DFT code (12 atoms): 32 s on 4 vCPUs (AMD EPYC).", "single points in four functionals, with PBE0's charges and bond orders, in the DFT code (12 atoms): 47 s on 4 vCPUs (AMD EPYC).", "PBE0 single points without and with spin–orbit coupling, in the DFT code (37 atoms): 39 s on 16 vCPUs (AMD EPYC).", "CCSD(T) in a triple-zeta basis, and MP2 in a quadruple-zeta one, in the DFT code, 2 runs (25 to 37 atoms): 82 to 85 s each on one H200.", "PBE0 single points without and with spin–orbit coupling, in the DFT code (25 atoms): 103 s on 8 vCPUs (AMD EPYC).", "PBE0 single points without and with spin–orbit coupling, in the DFT code (12 atoms): 33 s on 4 vCPUs (AMD EPYC).", "CCSD(T) in a triple-zeta basis, and MP2 in a quadruple-zeta one, in the DFT code (12 atoms): 94 s on 8 vCPUs (AMD EPYC).", "PBE0-D3(BJ) single points of the two unrelaxed fragments, in the DFT code (25 atoms): 15 s on 16 vCPUs (AMD EPYC)."]}